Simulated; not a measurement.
{"property": "core-level binding energies and their shifts (XPS)", "surface": "bare α-Al₂O₃(0001)", "species": "CF4 (carbon tetrafluoride), adsorbed whole. 1 of its F is bonded to 1 Al of the surface.", "structure_from": "r²SCAN+rVV10 in our DFT code relaxed it, after a search with a learned potential. It's the lowest structure found in which the adsorbate stays whole, and its reactions, which may lead lower, weren't searched for. In that functional it lies at -0.45 eV from the clean slab and the free adsorbate.", "series": ["Core levels after adsorption of the fluoromethanes on bare α-Al₂O₃(0001), changing the number of F", "Core levels after adsorption of the fluorocarbons on bare α-Al₂O₃(0001), changing the carbon frame", "Core levels after adsorption of CFx on bare α-Al₂O₃(0001), changing the number of F", "Core levels after adsorption of compounds of C on bare α-Al₂O₃(0001), changing the ligands", "Core levels after adsorption of the compounds MF4 on bare α-Al₂O₃(0001), changing the central atom M", "Core levels after adsorption of CF4 on bare oxides, changing the oxide", "Core levels after adsorption of CF4 on α-Al₂O₃(0001), changing how the surface is ended"], "slab": "The slab was cut from the bulk crystal, with 4 Al–O₃–Al layers, of which the lowest is held. Its back is bare and relaxed. Here its cell has 56 Al, 84 O, C and 4 F in all, on 1.37 nm², which makes 0.73 of the added species per nm².", "definition": "A binding energy is the energy that takes one electron out of that atom's core shell, with the other electrons relaxed and the nuclei held, as in the main line of an X-ray photoelectron spectrum (XPS). It counts from the clean face's vacuum level, with the substrate's own lines held where they are on the clean face, as spectra are aligned in practice. A measured spectrum counts from the sample's Fermi level, and so lies several eV lower, so it's the distances between the lines here, the substrate's included, that compare with one. A shift is this line less the other, so that a positive one is a higher binding energy. Its initial-state part is the change in the depth of the shell's Kohn–Sham level without a hole, and its final-state part is the rest, which is negative where the hole is better screened. Satellites, multiplets and vibrations are left out.", "method": "Plane-wave PAW DFT in VASP 6.6.1, in r²SCAN, HSE06 and PBEsol, all on that one structure, with a cutoff of 450 eV, real-space projectors, Gaussian smearing of 0.05 eV, the Γ point, and the Coulomb kernel cut off across the vacuum. The PAW files are Al_GW, O, C and F. Each energy is the difference of two self-consistent total energies, with and without the hole (ΔSCF). The hole is spherical and has no spin, and the rest of the core is frozen. The runs have no spin. The electron leaves the slab. Our own classical correction turns the thin slab, with a hole in every cell, into a thick solid with one hole. It treats the hole as a charge in a layered dielectric (after Komsa and Pasquarello, Phys. Rev. Lett. 110, 095505, 2013), whose permittivity is the slab's own answer to a field in r²SCAN. With a hole the bands' fillings are held, with few or no empty bands, so VASP's warnings of too few bands and of their order are expected. The energy is minimised until a step gains under 3 meV, or for at most 16 steps (twice, if those still gain over 30), in PBEsol from the ground state's orbitals, and then in each other functional from the last one's. That aims at the state which grows out of the ground state, though where the hole pulls an empty level down, electrons can drift into it. Charges are Bader's, from critic2, and count the hole's own. They're only a rough guide to a shift, since a hole makes its atom's basin swell, and the border between two atoms of one element moves easily. So a species' gain of Bader electrons overstates what the hole draws from the slab, most of all where its atom is bonded to the surface. A bond here is a distance within about 0.4 Å of the sum of two covalent radii.", "scale": "The calculation gives only differences, so each functional is made to match one measured line of each element, which no shift depends on: F 1s at 694.31 eV in HF gas (as given by Beach, 1985); C 1s at 290.84 eV in CH4 gas (as given by Wang and Chong, 2025); Al 2p3/2 at 72.7 eV from the Fermi level in aluminium (as given by Preobrajenski et al., 2021), with HSE06 made to match r²SCAN on AlCl3 gas instead; O 1s at 539.9 eV in H2O gas (as given by Ozaki et al., 2016). ", "known_errors": "Our lab check was on OH, water and small molecules on oxides, half of them on TiO₂. r²SCAN missed 14 measured shifts between two lines of one element in one sample by 0.30 eV on average, or 11% of their mean size (HSE06 by 0.31 eV and PBEsol by 0.29 eV), and by 1.1 at most, and had the right sign in 14 of the 14 of 0.2 eV or more. It missed 4 distances between lines of unlike elements by 0.34 eV on average, or 0.16% (HSE06 by 0.26 eV and PBEsol by 0.53 eV), and by 0.5 at most. That met our own marks. It had no case like this one, with such a species on this sort of substrate, so these values' errors may be larger. The scale of Al is set in a metallic crystal, and carries over to other materials less well. On such scales r²SCAN's binding energies of gases were off from measurements by -0.1 to +0.1 eV for Sn, -1.2 to -0.3 eV for Ti, -1.1 to -0.3 eV for Cr, +0.3 to +0.4 eV for Fe and +0.2 to +0.9 eV for Co (at most 0.3%), and no other element was tested. A distance between such a line and another element's has that error too, and shifts between like compounds should be surer. On the molecules by which we chose the PAW files, r²SCAN's shifts differed on average from those of all-electron PySCF, whose whole core relaxes, by 0.03 eV for F (3%; 8 molecules; 0.01 eV in the final-state part alone), 0.05 eV for C (1%; 10 molecules; 0.03 eV in the final-state part alone), 0.15 eV for Al (6%; 6 molecules; 0.09 eV in the final-state part alone) and 0.03 eV for O (2%; 8 molecules; 0.05 eV in the final-state part alone). In tests on a few insulators and semiconductors, a line moved by 0.03 eV on average and 0.16 at most with the holes twice as far apart, at the same coverage (21 holes, in PBEsol); by 0.03 eV on average and 0.10 at most with a thicker slab (9 holes, in PBEsol); by 0.01 eV on average and 0.08 at most with a finer k-mesh (15 holes, in PBEsol); by 0.03 eV on average and 0.13 at most with a cutoff of 600 eV and exact projectors (9 holes, in r²SCAN). Between our thin slabs of one compound, the distance of the substrate's own lines from each other varies by up to about 0.4 eV (0.7 in SrTiO₃). No shift of a surface species from a free molecule was checked against measurements, and such a one also has the error of the face's vacuum level. The lines are for this coverage, and include the field of the species in the other cells. In three PBEsol tests outside metals, a quarter of the coverage moved a line by 0.14 to 0.37 eV, or 14 to 27% of the species' change to the vacuum level. A line also depends on its structure: bonds 0.02 Å shorter moved one molecule's Hf 4f by 0.22 eV.", "substrate": {"about": "Its own lines are of a hole on one atom near the clean slab's middle, which is only 3 Å under its outermost atoms, moved by their initial-state shifts to the mean of that element's atoms there.", "binding_energy_eV": {"Al 2p3/2": {"r²SCAN": 78.69, "HSE06": 78.57, "PBEsol": 78.47}, "O 1s": {"r²SCAN": 535.34, "HSE06": 535.24, "PBEsol": 535.46}}, "electronic_permittivity_in_the_slab's_middle_in_r²SCAN": 3.2, "change_of_the_vacuum_level_from_the_clean_face's_in_r²SCAN_eV": -0.34}, "lines": [{"line": "F 1s", "atom": "F1", "which_is": "F in CF4, bonded to C, and to Al of the surface", "atoms_like_it_with_itself": 1, "bond_lengths_ang": {"C": [1.4], "surface Al": [2.05]}, "height_over_the_clean_face's_outermost_heavy_atom_ang": 2.2, "binding_energy_eV": {"r²SCAN": 695.23, "HSE06": 695.23, "PBEsol": 695.08}, "shifts": [{"from": "free CF4's F bonded to C", "eV": {"r²SCAN": -0.16, "HSE06": -0.19, "PBEsol": -0.25}, "initial-state_part_in_r²SCAN_eV": 1.41, "final-state_part_in_r²SCAN_eV": -1.57}], "in_r²SCAN": {"bader_charge_without_and_with_the_hole_e": [-0.69, 0.03], "species'_gain_of_bader_electrons_with_the_hole": 0.08, "correction_for_the_hole's_images_already_included_eV": 2.54}}, {"line": "C 1s", "atom": "C2", "which_is": "C in CF4, bonded to 4 F", "atoms_like_it_with_itself": 1, "bond_lengths_ang": {"F": [1.3, 1.3, 1.31, 1.4]}, "height_over_the_clean_face's_outermost_heavy_atom_ang": 2.9, "rerun": "So r²SCAN and HSE06 were run again from r²SCAN's own ground state, which stops sooner, with less of that transfer, and those are the values here. Where a transfer is real, the first value may be the better one. PBEsol's correction for the images takes the new dipole too. At first r²SCAN gave 301.35 eV.", "doubt": "Its energy was slow to settle, probably as electrons drifted into a level that the hole pulls down. So every functional's value may include some or all of that transfer, and a measured line may be split, or lie higher. ", "binding_energy_eV": {"r²SCAN": 301.52, "HSE06": 301.85, "PBEsol": 301.07}, "shifts": [{"from": "free CF4's C bonded to 4 F", "eV": {"r²SCAN": -0.2, "HSE06": -0.13, "PBEsol": -0.33}, "initial-state_part_in_r²SCAN_eV": 1.08, "final-state_part_in_r²SCAN_eV": -1.28}], "in_r²SCAN": {"bader_charge_without_and_with_the_hole_e": [2.61, 1.5], "species'_gain_of_bader_electrons_with_the_hole": 0.21, "correction_for_the_hole's_images_already_included_eV": 2.56}}, {"line": "F 1s", "atom": "F3", "which_is": "F in CF4, bonded to C", "atoms_like_it_with_itself": 3, "bond_lengths_ang": {"C": [1.3]}, "height_over_the_clean_face's_outermost_heavy_atom_ang": 2.6, "binding_energy_eV": {"r²SCAN": 695.33, "HSE06": 695.34, "PBEsol": 695.2}, "shifts": [{"from": "free CF4's F bonded to C", "eV": {"r²SCAN": -0.06, "HSE06": -0.08, "PBEsol": -0.13}, "initial-state_part_in_r²SCAN_eV": 0.96, "final-state_part_in_r²SCAN_eV": -1.02}], "in_r²SCAN": {"bader_charge_without_and_with_the_hole_e": [-0.65, 0.08], "species'_gain_of_bader_electrons_with_the_hole": 0.06, "correction_for_the_hole's_images_already_included_eV": 2.61}}, {"line": "Al 2p3/2", "atom": "Al4", "which_is": "surface Al bonded to 3 O, and to F of the species", "atoms_like_it_with_itself": 1, "bond_lengths_ang": {"O": [1.7, 1.7, 1.7], "species F": [2.05]}, "height_over_the_clean_face's_outermost_heavy_atom_ang": 0.2, "binding_energy_eV": {"r²SCAN": 79.09, "HSE06": 79.05, "PBEsol": 78.96}, "shifts": [{"from": "the substrate's own line", "eV": {"r²SCAN": 0.4, "HSE06": 0.48, "PBEsol": 0.48}, "initial-state_part_in_r²SCAN_eV": -0.1, "final-state_part_in_r²SCAN_eV": 0.5}], "in_r²SCAN": {"bader_charge_without_and_with_the_hole_e": [2.47, 2.95], "correction_for_the_hole's_images_already_included_eV": 2.19}}], "agreement_of_the_functionals": {"shifts_whose_sign_they_agree_on": 3, "shifts_whose_sign_they_disagree_on": 0, "other_shifts_within_0.1_eV_of_zero_in_one_or_more": 1, "their_mean_span": "0.11 eV, or 53% of the shifts' mean size"}, "clean_face's_top_atoms'_binding_energies_in_r²SCAN_eV": ["Al bonded to 3 O, 0.0 Å deep: 79.04", "Al bonded to 6 O, 1.0 Å deep: 78.19", "Al bonded to 6 O, 1.3 Å deep: 78.65"], "structure": {"about": "In Å, with z along the outward normal. The atoms with lines are numbered, and the rest of the species and the slab's nearest atoms follow.", "cell_ang": [[12.576, 0.0, 0.0], [-6.288, 10.891, 0.0], [0.0, 0.0, 21.0]], "atoms": ["F1 0.00 0.00 0.00", "C2 -0.20 1.18 0.72", "F3 -1.37 1.66 0.40", "Al4 0.02 -0.17 -2.04", "F -0.16 0.83 1.99", "F 0.77 2.00 0.43", "O 1.58 -0.76 -2.36", "O -0.25 1.47 -2.36", "O -1.26 -1.23 -2.36", "O -1.50 0.46 -4.51", "O 0.24 -1.80 -4.51", "O 1.33 0.83 -4.51", "Al -0.87 -2.75 -3.22", "Al 2.70 0.34 -3.22", "Al -1.77 1.89 -3.22", "O -2.89 0.79 -2.34", "O 0.64 -3.18 -2.34", "O 2.31 1.87 -2.34", "Al 1.81 -2.24 -3.50", "Al -2.66 -0.69 -3.50", "Al 0.92 2.41 -3.50", "Al 0.02 -0.17 -5.37", "O 0.70 3.90 -2.35", "O -2.17 3.42 -2.35"]}, "run_times": ["the ground state of a slab in VASP, in PBEsol and then r²SCAN and then HSE06, with its answer to a field (145 atoms): 1,859 s on 16 vCPUs (AMD EPYC).", "a core hole of a slab in VASP, in PBEsol and then r²SCAN and then HSE06, 4 runs (145 atoms): 1,063 to 2,333 s each on 16 vCPUs (AMD EPYC).", "a core hole of a slab in VASP, in r²SCAN and then HSE06 (145 atoms): 1,680 s on 16 vCPUs (AMD EPYC)."]}